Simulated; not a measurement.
{"subject": "A step of wet etching: the Ti–O bond of Ti(OH)₃–OTi(OH)₃, attacked in water by HF, with 6 further water molecules", "context": "The cluster is a free molecule that stands for one site of TiO₂, with no lattice to hold it. A metal starts with at most four neighbours here, fewer than it has in many solids, and so may react far more easily than its film. Its levels include its uptake of water, which is taken to be fast, so they aren't like for like with a nonmetal's. It can take up only the case's own few waters, which it shares with any second metal, so it may still have too few. The etchant is met in dilute HF. Clusters and etchants are crossed systematically, so this needn't be a workable etch, and one step's rate isn't a film's etch rate.", "cluster_smiles": "[OH][Ti]([OH])([OH])[O:2][Ti:1]([OH])([OH])[OH]", "etchant_smiles": "[FH:3]", "numbered_atoms": "1 is the centre, 2 leaves it, and 3 or an atom like it attacks. Protons on N, O, S and halogens are free to move, so the names are of the starting forms.", "total_charge": 0, "method": {"search": "A learned potential (OrbMol-v2), with a correction for the solvent that we fitted to DFT, searched at random for the complexes, intermediates and saddles, with protons passing directly or by way of the other molecules. It kept only paths on which the named etchant breaks the named bond, though a water may bind the centre too, and which leave the cluster's other bonds whole. So an attack by another of the molecules, on another bond or on a capping group may be faster. It also left out structures with a further bridge to a metal, which can be much lower. Most of that search ran on a quicker network that we taught to copy the potential, which then refined the lowest. A second search tried more of the waters on each metal, and other ways of sharing them and their protons, at the minima and saddles of the likelier paths, and a third did so again at those that then seemed to decide the barrier. DFT converged those that seemed clearly lower, and ωB97M-V chose among them. B3LYP-D4 binds each of a metal's ligands about 10 kJ/mol more weakly than ωB97M-V. That, and its liking for H₃O⁺, were then allowed for in choosing those forms, the paths and the side wells. All structures are closed shells, so no path by way of radicals, or of the solid's own electrons and holes, was searched.", "structures_and_vibrations": "B3LYP-D4 in PySCF, in a C-PCM continuum of water with SMD's radii (but at least 2 Å for metals), then converged the lowest candidates, followed each saddle downhill to both its ends by relaxations in short steps, and gave the vibrations, by differences of its forces. Its basis is def2-SVP on H to F, and def2-TZVP on heavier atoms without the main groups' f functions, with diffuse functions on N, chalcogens and halogens. Every structure, vibration and energy here is from DFT or beyond. ", "energies": "Final energies are single points by PySCF, in the def2-TZVPD basis with density fitting, in SMD's continuum of water at 25 °C, with SMD18's radii for Br and I and at least 2 Å for each metal. Elements past Kr have def2's scalar-relativistic core potentials, and there is no other relativity, no spin–orbit coupling and no counterpoise correction. The second continuum is C-PCM, with 1.2 times the van der Waals radii (1.32 Å for H, and at least 2.4 Å for metals) and no surface tensions. The values in a vacuum are on the same structures. There most ions with two or more negative charges don't bind their last electrons, which only the basis holds in. CCSD(T) is a composite estimate of its basis limit in a vacuum, with ωB97M-V's solvation energy added: Hartree–Fock in quadruple zeta, MP2's correlation extrapolated from triple and quadruple zeta (both by PySCF), and Psi4's DLPNO-CCSD(T) less its local MP2 in triple zeta, with its normal cut-offs, but for a tight one on pairs and looser ones on triples. The bases are jun-cc-pV(n+d)Z for H, B to F and Al to Cl, cc-pwCVnZ for the d block, and aug-cc-pwCVnZ less its highest diffuse shell for the heavier p block, with core potentials from Cu on. The d block's outer cores and the heavier p block's d shells are correlated, and other cores are frozen. On 14 small reactions of ours, the local approximation was 0.014 eV (0.6% of their mean size) from canonical CCSD(T) on average, and at most 0.04 eV (3%), and bound every complex a little too weakly.", "charges_and_bond_orders": "Charges, Wiberg's bond orders (both in intrinsic atomic orbitals) and frontier levels are ωB97M-V's in SMD. Atoms are numbered by their lines in that point's own structure, and angles are in degrees.", "free_energies": "A free energy adds to each method's energy the zero-point and thermal terms of a rigid rotor and harmonic oscillator, with Grimme's free-rotor entropy for soft modes, at 1 mol/L. Each state is the lowest arrangement that was found for it, with no symmetry number or entropy of conformers, so values are for one bond. Changes of conformer and of hydrogen bonds, the moves of protons away from an intermediate's centre or within the reactants' and products' complexes, and a metal's uptake of water are all taken to be fast.", "barriers_and_rates": "The barrier is the largest rise in free energy along the path, from the separate reactants, their complex, or any intermediate that is reached before that rise's top. B3LYP-D4, with estimated thermal terms, judges which minima off the path are so reached. But where such a minimum seemed deep enough to raise the barrier, and its way in lay within about 30 kJ/mol of that top, ωB97M-V at 25 °C settles it for all methods. Every method's barrier is along the path that is lowest by ωB97M-V, which needn't be its own lowest. Rates are Eyring's, with no tunnelling or recrossing. The continuum is that of pure water at 25 °C at every temperature, which is a rough stand-in for a hot or concentrated bath, and its own entropy is counted in the energy. Bringing molecules together costs a gas's entropy here, so a barrier from the separate reactants probably grows too fast with temperature, by roughly 15 kJ/mol in 100 K, and these rates give no reliable activation energy."}, "known_errors": "These calculations missed their check against measurements, in every method. On 31 measured rates of molecules in water, ωB97M-V's barriers are 13 kJ/mol (17%) off on average, which is over a hundredfold in rate. It orders 49 of 53 clearly different pairs of molecules' rates rightly, but its differences are about as far off as the measured ones are large. Against 19 etch rates of Si, Ge and their compounds, each taken as one site's barrier, it's 27 kJ/mol (30%) off, and orders only 16 of 21 clear pairs rightly, so it doesn't predict selectivities. Its 22 activation energies are 30 kJ/mol (51%) too low on average. No molecule tested an oxidation, fluoride's attack on Si, or any bond of Si or Ge but Si–O, and nothing tested HfO₂, ZrO₂, a low-k film or any III–V compound but AlN. For metals, ωB97M-V's barriers are 15 kJ/mol (29%) too low on average for eight exchanges on dissolved Al and Ga. Against nine etch rates of metals' oxides they are 44 (54%) too low, and order only 8 of 14 clear pairs rightly. In our own tests, three new searches in place of the one, with an earlier and less thorough way of following them up, moved 102 barriers by 4 kJ/mol (6%) on average, 13 of them by over 10, and by at most 26. Converging and vibrating the structures again in a triple-zeta basis on every atom moved 21 smaller cases' barriers by 1.2 kJ/mol (1.4%) on average, and by at most 4. The forces leave out the grid's response. Adding it, on a finer grid, moved 34 structures' free energies by 0.3 kJ/mol on average (0.4% of a typical barrier), and by at most 3.", "separate_reactants": {"about": "The zero of every level is the cluster alone at 1 mol/L, and the etchant together with its waters at 1 mol/L, each in the continuum. Its metal has taken up no more water there, so the other levels include any that it then binds.", "cluster": {"centre": "Ti6", "centre's_charge": 1.53, "centre's_neighbours": [{"atoms": "Ti6–O5", "group": "O(Ti), which leaves", "length_ang": 1.803, "bond_order": 0.99, "charge": -0.75, "hydrogen_bonds_accepted": 0}, {"atoms": "Ti6–O7", "group": "OH", "length_ang": 1.813, "bond_order": 0.99, "charge": -0.79, "hydrogen_bonds_accepted": 0, "angle_from_the_leaving_atom": 113}, {"atoms": "Ti6–O8", "group": "OH", "length_ang": 1.843, "bond_order": 0.87, "charge": -0.8, "hydrogen_bonds_accepted": 1, "angle_from_the_leaving_atom": 102}, {"atoms": "Ti6–O9", "group": "OH", "length_ang": 1.822, "bond_order": 0.96, "charge": -0.8, "hydrogen_bonds_accepted": 0, "angle_from_the_leaving_atom": 112}], "highest_filled_eV": -11.124, "lowest_empty_eV": 0.459}, "etchant_with_its_waters": {"molecules": "HF + 6 H₂O", "highest_filled_eV": -11.589}}, "mechanism": "binding first: the metal takes a new group, beside its waters or in place of one, and the bond breaks afterwards", "lowest_path_found": [{"point": "the reactants' complex", "molecules": "Ti₂H₁₅O₁₁⁺ + F⁻ + 2 H₂O", "free_energy_at_25_C_kJ_per_mol": {"ωB97M-V": -25.6, "PBE0-D3(BJ)": 0.1, "r²SCAN-D4": -24.5, "LC-ωPBE-D3(BJ)": -13.1, "ωB97M-V in C-PCM": -33.0}, "energy_without_thermal_terms_by_ωB97M-V_kJ_per_mol": -120.0, "centre": "Ti6", "centre's_charge": 1.46, "centre's_neighbours": [{"atoms": "Ti6–O5", "group": "O(Ti), which leaves", "length_ang": 1.742, "bond_order": 1.27, "charge": -0.69, "hydrogen_bonds_accepted": 0}, {"atoms": "Ti6–O7", "group": "OH₂", "length_ang": 2.198, "bond_order": 0.28, "charge": -0.75, "hydrogen_bonds_accepted": 0, "angle_from_the_leaving_atom": 96}, {"atoms": "Ti6–O9", "group": "OH", "length_ang": 1.824, "bond_order": 1.01, "charge": -0.8, "hydrogen_bonds_accepted": 0, "angle_from_the_leaving_atom": 104}, {"atoms": "Ti6–O12", "group": "OH", "length_ang": 1.901, "bond_order": 0.76, "charge": -0.82, "hydrogen_bonds_accepted": 1, "angle_from_the_leaving_atom": 97}, {"atoms": "Ti6–O13", "group": "OH₂", "length_ang": 2.181, "bond_order": 0.3, "charge": -0.72, "hydrogen_bonds_accepted": 0, "angle_from_the_leaving_atom": 88}, {"atoms": "Ti6–O16", "group": "OH₂", "length_ang": 2.262, "bond_order": 0.23, "charge": -0.72, "hydrogen_bonds_accepted": 0, "angle_from_the_leaving_atom": 168}]}, {"point": "saddle 1", "what": "Between the two ends of its descents, Ti6–F10 forms.", "unstable_mode_per_cm": "76i", "that_mode_mostly_changes": ["Ti6–F10"], "free_energy_at_25_C_kJ_per_mol": {"ωB97M-V": 4.1, "PBE0-D3(BJ)": 26.0, "r²SCAN-D4": 1.7, "LC-ωPBE-D3(BJ)": 15.4, "ωB97M-V in C-PCM": 5.2}, "energy_without_thermal_terms_by_ωB97M-V_kJ_per_mol": -92.6, "centre": "Ti6", "centre's_charge": 1.49, "centre's_neighbours": [{"atoms": "Ti6–O5", "group": "O(Ti), which leaves", "length_ang": 1.904, "bond_order": 0.68, "charge": -0.68, "hydrogen_bonds_accepted": 0}, {"atoms": "Ti6–O7", "group": "OH", "length_ang": 1.8, "bond_order": 1.08, "charge": -0.77, "hydrogen_bonds_accepted": 0, "angle_from_the_leaving_atom": 109}, {"atoms": "Ti6–O8", "group": "OH", "length_ang": 1.874, "bond_order": 0.86, "charge": -0.84, "hydrogen_bonds_accepted": 0, "angle_from_the_leaving_atom": 92}, {"atoms": "Ti6–O9", "group": "OH", "length_ang": 1.857, "bond_order": 0.9, "charge": -0.83, "hydrogen_bonds_accepted": 0, "angle_from_the_leaving_atom": 142}, {"atoms": "Ti6–F10", "group": "F", "length_ang": 2.796, "bond_order": 0.07, "charge": -0.68, "hydrogen_bonds_accepted": 2, "angle_from_the_leaving_atom": 77}, {"atoms": "Ti6–O16", "group": "OH₂", "length_ang": 2.256, "bond_order": 0.25, "charge": -0.75, "hydrogen_bonds_accepted": 0, "angle_from_the_leaving_atom": 82}]}, {"point": "intermediate 1", "what": "an intermediate with the bond whole, and a new group other than water on the metal", "molecules": "Ti₂H₁₁O₉F + 4 H₂O", "free_energy_at_25_C_kJ_per_mol": {"ωB97M-V": -51.4, "PBE0-D3(BJ)": -32.8, "r²SCAN-D4": -51.9, "LC-ωPBE-D3(BJ)": -38.8, "ωB97M-V in C-PCM": -66.9}, "energy_without_thermal_terms_by_ωB97M-V_kJ_per_mol": -143.4, "centre": "Ti6", "centre's_charge": 1.52, "centre's_neighbours": [{"atoms": "Ti6–O5", "group": "O(Ti), which leaves", "length_ang": 1.828, "bond_order": 0.93, "charge": -0.72, "hydrogen_bonds_accepted": 0}, {"atoms": "Ti6–O7", "group": "OH", "length_ang": 1.873, "bond_order": 0.84, "charge": -0.78, "hydrogen_bonds_accepted": 1, "angle_from_the_leaving_atom": 96}, {"atoms": "Ti6–O8", "group": "OH₂", "length_ang": 2.22, "bond_order": 0.27, "charge": -0.73, "hydrogen_bonds_accepted": 0, "angle_from_the_leaving_atom": 84}, {"atoms": "Ti6–O9", "group": "OH", "length_ang": 1.875, "bond_order": 0.83, "charge": -0.79, "hydrogen_bonds_accepted": 1, "angle_from_the_leaving_atom": 96}, {"atoms": "Ti6–F10", "group": "F", "length_ang": 1.874, "bond_order": 0.64, "charge": -0.58, "hydrogen_bonds_accepted": 0, "angle_from_the_leaving_atom": 163}, {"atoms": "Ti6–O16", "group": "OH₂", "length_ang": 2.208, "bond_order": 0.28, "charge": -0.74, "hydrogen_bonds_accepted": 0, "angle_from_the_leaving_atom": 86}]}, {"point": "saddle 2", "what": "Between the two ends of its descents, Ti6–O5 breaks.", "unstable_mode_per_cm": "44i", "that_mode_mostly_changes": ["O5–Ti6"], "free_energy_at_25_C_kJ_per_mol": {"ωB97M-V": -12.8, "PBE0-D3(BJ)": 12.9, "r²SCAN-D4": -5.8, "LC-ωPBE-D3(BJ)": -9.2, "ωB97M-V in C-PCM": -9.4}, "energy_without_thermal_terms_by_ωB97M-V_kJ_per_mol": -114.5, "centre": "Ti6", "centre's_charge": 1.43, "centre's_neighbours": [{"atoms": "Ti6–O5", "group": "O(Ti), which leaves", "length_ang": 2.984, "bond_order": 0.04, "charge": -0.69, "hydrogen_bonds_accepted": 1}, {"atoms": "Ti6–O7", "group": "O", "length_ang": 1.645, "bond_order": 1.92, "charge": -0.69, "hydrogen_bonds_accepted": 0, "angle_from_the_leaving_atom": 160}, {"atoms": "Ti6–O8", "group": "OH₂", "length_ang": 2.143, "bond_order": 0.33, "charge": -0.74, "hydrogen_bonds_accepted": 0, "angle_from_the_leaving_atom": 57}, {"atoms": "Ti6–O9", "group": "OH", "length_ang": 1.916, "bond_order": 0.7, "charge": -0.83, "hydrogen_bonds_accepted": 1, "angle_from_the_leaving_atom": 92}, {"atoms": "Ti6–F10", "group": "F", "length_ang": 1.894, "bond_order": 0.57, "charge": -0.58, "hydrogen_bonds_accepted": 1, "angle_from_the_leaving_atom": 75}, {"atoms": "Ti6–O11", "group": "OH₂", "length_ang": 2.109, "bond_order": 0.36, "charge": -0.73, "hydrogen_bonds_accepted": 0, "angle_from_the_leaving_atom": 77}]}, {"point": "the products' complex", "molecules": "TiH₈O₅F⁺ + TiH₃O₄⁻ + 4 H₂O", "free_energy_at_25_C_kJ_per_mol": {"ωB97M-V": -17.7, "PBE0-D3(BJ)": -3.6, "r²SCAN-D4": -14.1, "LC-ωPBE-D3(BJ)": -16.6, "ωB97M-V in C-PCM": -15.3}, "energy_without_thermal_terms_by_ωB97M-V_kJ_per_mol": -112.7, "centre": "Ti6", "centre's_charge": 1.45, "centre's_neighbours": [{"atoms": "Ti6–O5", "group": "O(Ti), which leaves", "length_ang": 3.958, "bond_order": 0, "charge": -0.77, "hydrogen_bonds_accepted": 3}, {"atoms": "Ti6–O7", "group": "O", "length_ang": 1.648, "bond_order": 1.91, "charge": -0.66, "hydrogen_bonds_accepted": 1}, {"atoms": "Ti6–O8", "group": "OH₂", "length_ang": 2.105, "bond_order": 0.37, "charge": -0.74, "hydrogen_bonds_accepted": 0}, {"atoms": "Ti6–O9", "group": "OH₂", "length_ang": 2.453, "bond_order": 0.15, "charge": -0.77, "hydrogen_bonds_accepted": 0}, {"atoms": "Ti6–F10", "group": "F", "length_ang": 1.859, "bond_order": 0.67, "charge": -0.58, "hydrogen_bonds_accepted": 0}, {"atoms": "Ti6–O11", "group": "OH₂", "length_ang": 2.077, "bond_order": 0.41, "charge": -0.71, "hydrogen_bonds_accepted": 0}, {"atoms": "Ti6–O13", "group": "OH₂", "length_ang": 2.087, "bond_order": 0.39, "charge": -0.71, "hydrogen_bonds_accepted": 0}]}], "barrier": {"at_25_C_kJ_per_mol": {"ωB97M-V": 38.6, "PBE0-D3(BJ)": 45.7, "r²SCAN-D4": 46.1, "LC-ωPBE-D3(BJ)": 29.6, "ωB97M-V in C-PCM": 57.5}, "range_over_the_methods_kJ_per_mol": 27.9, "that_range_as_percent_of_ωB97M-V's_barrier": 72, "by_ωB97M-V_it_runs": "from intermediate 1 to saddle 2", "its_parts_by_ωB97M-V_kJ_per_mol": {"energy_in_a_vacuum": 113.8, "the_continuum": -84.9, "zero_point_energy": 6.3, "thermal_enthalpy": -2.7, "minus_T_times_entropy": 6.1}, "the_same_rise_by_the_structures'_B3LYP-D4_kJ_per_mol": 40.8}, "rates": [{"celsius": 25, "barrier_by_ωB97M-V_kJ_per_mol": 38.6, "log10_of_the_rate_per_second_with_1_mol_per_L_of_etchant": {"ωB97M-V": 6.0, "PBE0-D3(BJ)": 4.8, "r²SCAN-D4": 4.7, "LC-ωPBE-D3(BJ)": 7.6, "ωB97M-V in C-PCM": 2.7}}, {"celsius": 80, "barrier_by_ωB97M-V_kJ_per_mol": 39.6, "log10_of_the_rate_per_second_with_1_mol_per_L_of_etchant": {"ωB97M-V": 7.0, "PBE0-D3(BJ)": 6.0, "r²SCAN-D4": 5.9, "LC-ωPBE-D3(BJ)": 8.3, "ωB97M-V in C-PCM": 4.2}}], "net_reaction": {"about": "That bond's reaction with the neutral reagent, between separate molecules in the continuum with no explicit water, each at 1 mol/L but for water, which is pure. Against eight measured equilibria, ωB97M-V's net reactions are 28 kJ/mol (109%) too favourable for the four in which HF replaces a borate's OH, and 6 (47%) off on average for the rest. Against the NBS tables (Wagman et al., J. Phys. Chem. Ref. Data 11, Suppl. 2, 1982), ωB97M-V in SMD hydrates a lone HF 14 kJ/mol (43%) too weakly, and a water 4 kJ/mol (16%) too strongly, which by itself makes the side with HF too high.", "smiles": "F + [OH][Ti]([OH])([OH])[O][Ti]([OH])([OH])[OH] >> [OH][Ti]([OH])([OH])[F] + [OH][Ti]([OH])([OH])[OH]", "free_energy_at_25_C_kJ_per_mol": {"ωB97M-V": -37.7, "PBE0-D3(BJ)": -33.2, "r²SCAN-D4": -36.6, "LC-ωPBE-D3(BJ)": -39.4, "CCSD(T)": -19.1, "ωB97M-V in C-PCM": -35.1}, "energy_without_thermal_terms_by_ωB97M-V_kJ_per_mol": -18.0}, "other_saddles_or_held_points": {"about": "These are the structures' own B3LYP-D4 energies, with no thermal terms, above the reactants' complex. None is on the paths above.", "list": [{"between": ["intermediate 1", "an intermediate with the bond whole, and a new group other than water on the metal"], "is_a_saddle": true, "energy_kJ_per_mol": 2.4, "changing_bonds_ang": ["O–H 1.20", "O–H 1.22"]}, {"between": ["the products' complex", "an intermediate with the bond whole, and a new group other than water on the metal"], "is_a_saddle": true, "energy_kJ_per_mol": 14.2, "changing_bonds_ang": ["O–Ti 2.85"]}, {"between": ["intermediate 1", "an intermediate with the bond whole, and a new group other than water on the metal"], "is_a_saddle": true, "energy_kJ_per_mol": 23.6, "changing_bonds_ang": ["Ti–F 2.22", "F–H 1.12", "O–H 1.23"]}]}, "starts_in_the_search": 10166, "series": ["M(OH)₃–OM(OH)₃, in which what changes is the element M", "Ti(OH)₃–OTi(OH)₃ with each etchant"], "structures_ang": {"the separate cluster": ["O -1.790 0.089 1.139", "Ti -1.067 1.429 0.166", "O -0.587 2.858 1.194", "O -2.197 2.038 -1.131", "O 0.405 0.627 -0.563", "Ti 1.207 -0.985 -0.468", "O 2.856 -0.917 0.282", "O 0.030 -1.947 0.574", "O 1.415 -1.752 -2.107", "H -1.312 -0.775 1.121", "H -0.229 2.789 2.094", "H -2.827 1.477 -1.610", "H 3.134 -0.312 0.989", "H 0.258 -2.747 1.076", "H 0.703 -1.872 -2.757"], "the reactants' complex": ["O 1.351 0.557 2.707", "Ti 0.070 -0.654 2.016", "O -0.684 -1.131 3.647", "O -1.473 1.006 2.073", "O 0.263 0.057 0.242", "Ti -0.041 1.058 -1.151", "O -1.472 -0.303 -2.117", "O 2.745 2.295 1.215", "O 1.203 2.385 -1.010", "F -1.273 -2.650 -1.212", "O 1.110 -2.132 1.716", "O -1.585 1.930 -0.466", "O 1.299 -0.244 -2.276", "O 1.284 -2.622 -1.046", "O -1.669 -1.700 1.120", "O -0.359 1.973 -3.195", "H 1.370 -1.159 -1.881", "H -1.455 -0.738 4.081", "H -2.352 0.732 2.376", "H -2.389 -0.026 -1.972", "H 2.241 1.675 1.810", "H 1.788 2.394 -0.204", "H -1.675 2.885 -0.601", "H 1.284 -2.391 0.782", "H 1.380 0.697 3.665", "H -1.412 -1.262 -1.795", "H 2.765 3.140 1.688", "H 1.115 -0.362 -3.221", "H 1.705 -3.396 -1.449", "H 0.295 -2.752 -1.144", "H -1.607 1.408 1.170", "H -1.524 -2.114 0.213", "H -2.000 -2.408 1.692", "H -0.690 1.394 -3.900", "H 0.391 2.458 -3.574"], "saddle 1": ["O -2.357 1.113 0.660", "Ti -0.761 1.382 -0.708", "O 0.337 1.205 -2.231", "O -2.498 1.912 -2.035", "O 0.329 0.753 0.506", "Ti 1.083 -0.107 2.029", "O 2.876 -0.100 1.875", "O 0.799 1.411 3.090", "O 0.689 -1.371 3.331", "F -1.659 -0.530 2.376", "O -0.648 3.200 -0.387", "O 1.825 -1.005 -1.857", "O 4.115 -0.429 -0.486", "O -1.553 -0.558 -1.360", "O -1.641 -2.342 0.606", "O 1.049 -1.876 0.629", "H -2.124 0.439 1.398", "H -0.012 1.405 -3.113", "H -2.417 2.715 -2.576", "H 3.361 -0.214 1.008", "H 0.820 1.307 4.053", "H -0.281 -1.426 3.432", "H 1.290 -0.201 -2.098", "H -1.035 3.862 -0.980", "H -3.233 0.886 0.314", "H -2.775 1.206 -2.641", "H 1.829 -1.578 -2.638", "H 4.499 0.401 -0.808", "H 3.343 -0.606 -1.079", "H -2.273 -3.067 0.714", "H -1.664 -1.260 -0.657", "H -1.749 -1.718 1.386", "H -0.979 -0.951 -2.036", "H 1.281 -1.616 -0.297", "H 0.136 -2.242 0.579"], "intermediate 1": ["O -1.171 2.784 -0.910", "Ti 0.260 1.576 -1.054", "O 1.509 2.612 -0.102", "O 1.136 1.375 -2.645", "O 0.356 0.208 0.123", "Ti 0.765 -0.597 1.713", "O 2.081 -1.731 1.012", "O 2.268 1.027 1.888", "O -0.712 -1.753 1.717", "F 1.247 -0.882 3.501", "O 1.818 -2.770 -1.491", "O 0.561 -1.239 -3.346", "O -2.600 1.640 1.200", "O -2.646 -0.885 0.034", "O -1.306 0.279 -2.048", "O -0.475 0.973 2.647", "H -2.164 2.143 0.474", "H 1.858 3.462 -0.411", "H 1.082 0.496 -3.089", "H 2.584 -2.306 1.610", "H 2.088 1.735 1.206", "H -0.962 -2.226 2.526", "H 0.551 -1.724 -4.184", "H 1.906 -2.387 -0.580", "H 1.354 -3.611 -1.363", "H 1.021 -1.825 -2.687", "H 2.282 1.474 2.748", "H -2.790 0.764 0.792", "H -1.811 2.813 -1.639", "H -1.991 -1.300 0.655", "H -3.372 -1.518 -0.065", "H -1.833 -0.198 -1.359", "H -0.834 -0.414 -2.565", "H -1.299 1.235 2.137", "H -0.762 0.771 3.551"], "saddle 2": ["O 1.018 1.296 0.797", "Ti 1.268 -0.586 0.366", "O 1.480 0.087 -1.669", "O 1.926 -1.302 1.976", "O -0.342 -1.023 0.436", "Ti -2.189 0.499 -1.347", "O -3.541 1.281 -1.861", "O -2.799 -0.282 0.553", "O -0.784 0.859 -2.599", "F -2.331 -1.304 -1.912", "O -1.329 2.009 -0.152", "O 1.907 -2.386 -0.711", "O -2.626 1.845 2.237", "O -0.151 1.499 3.258", "O 3.695 0.030 0.110", "O -0.214 -3.026 -2.199", "H 1.781 1.886 0.696", "H 1.863 -0.548 -2.292", "H 2.865 -1.184 2.185", "H 0.322 1.417 2.389", "H -1.783 1.735 2.753", "H -0.779 1.693 -3.091", "H -0.953 -2.386 -2.089", "H -0.396 1.798 0.170", "H -1.845 2.198 0.667", "H 1.145 -2.682 -1.292", "H 2.105 -3.130 -0.121", "H -3.215 2.405 2.764", "H -1.928 -0.721 0.774", "H -0.026 0.640 3.690", "H 0.611 0.417 -2.085", "H 3.893 0.299 -0.801", "H 4.323 -0.684 0.301", "H -2.928 0.407 1.250", "H -0.043 -3.055 -3.152"], "the products' complex": ["O 2.791 1.279 -1.133", "Ti 2.609 -0.496 -0.543", "O 1.570 -1.459 -1.796", "O 4.261 -1.283 -0.307", "O 1.667 -0.475 0.880", "Ti -2.099 -0.246 -0.318", "O -2.962 0.980 -1.003", "O -0.554 0.965 0.443", "O -0.647 -1.942 0.700", "F -3.105 -1.769 -0.670", "O -0.891 -0.592 -1.972", "O 0.479 2.749 -1.209", "O -2.872 -0.162 1.619", "O -1.324 1.827 -3.148", "O 1.141 -0.355 3.510", "O -1.511 -0.849 3.716", "H 3.450 1.476 -1.818", "H 1.949 -1.659 -2.667", "H 4.580 -1.662 0.526", "H -2.109 1.785 -2.562", "H -3.316 0.665 1.867", "H -0.568 -2.708 0.112", "H -1.582 -1.803 3.869", "H -0.878 0.178 -2.588", "H 0.051 -0.948 -1.899", "H -0.016 2.539 -2.029", "H 1.340 2.268 -1.279", "H -2.312 -0.446 2.420", "H -0.243 1.702 -0.165", "H -1.654 2.045 -4.032", "H 0.268 -1.586 0.795", "H 1.355 0.541 3.811", "H 1.386 -0.372 2.547", "H 0.282 0.482 0.687", "H -0.535 -0.669 3.633"]}, "run_times": ["search by a learned potential (OrbMol-v2) plus a model of solvation (35 atoms): 786 s on 32 vCPUs (AMD EPYC).", "convergence of saddles, with the descents to their ends, by B3LYP-D4 in C-PCM water, in PySCF, 9 runs (35 atoms): 1,276 to 3,920 s each on 16 vCPUs (AMD EPYC, Intel Xeon).", "relaxation of the lowest candidates by B3LYP-D4 in C-PCM water, in PySCF, 10 runs (35 atoms): 389 to 1,512 s each on 16 vCPUs (AMD EPYC, Intel Xeon).", "search by a learned potential (OrbMol-v2) plus a model of solvation, 5 runs (15 to 35 atoms): 144 to 2,015 s each on 16 vCPUs (AMD EPYC, Intel Xeon).", "vibrations by B3LYP-D4 in C-PCM water, in PySCF, 7 runs (35 atoms): 1,962 to 3,020 s each on 32 vCPUs (AMD EPYC, Intel Xeon).", "def2-TZVPD single points in PySCF, in four functionals in SMD water, and in ωB97M-V also in C-PCM and a vacuum, 16 runs (35 atoms): 1,276 to 3,019 s each on 8 vCPUs (AMD EPYC, Intel Xeon).", "relaxation of the lowest candidates by B3LYP-D4 in C-PCM water, in PySCF (15 atoms): 377 s on 8 vCPUs (Intel Xeon).", "vibrations by B3LYP-D4 in C-PCM water, in PySCF, 2 runs (15 to 20 atoms): 299 to 313 s each on 16 vCPUs (AMD EPYC, Intel Xeon).", "relaxation of the lowest candidates by B3LYP-D4 in C-PCM water, in PySCF, 8 runs (2 to 20 atoms): 12 to 297 s each on 4 vCPUs (AMD EPYC, Intel Xeon).", "search by a learned potential (OrbMol-v2) plus a model of solvation, 3 runs (2 to 9 atoms): 11 to 205 s each on 4 vCPUs (AMD EPYC, Intel Xeon).", "vibrations by B3LYP-D4 in C-PCM water, in PySCF, 3 runs (2 to 9 atoms): 7 to 149 s each on 4 vCPUs (AMD EPYC).", "def2-TZVPD single points in PySCF, in four functionals in SMD water, and in ωB97M-V also in C-PCM and a vacuum, 5 runs (2 to 20 atoms): 11 to 500 s each on 4 vCPUs (AMD EPYC)."]}